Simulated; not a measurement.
{"formula": "KAuS5", "space_group": "Ibam", "property": "effective masses", "method": {"name": "r²SCAN without spin–orbit coupling or phonons, as the bare bands' conductivity masses, averaged over each edge's carriers at 300 K", "program": "The DFT code and BoltzTraP2 26.3.1", "known_error": "In our tests against HSE06 with spin–orbit coupling, r²SCAN's mean masses were 8% off for the electrons of 12 semiconductors and 13% off for the holes of nine, which were mostly too light."}, "notes": ["A carrier's mass is the harmonic mean over directions.", "The distance to the next band is the least at one k-point, among the states within 0.1 eV of the edge.", "Spin–orbit coupling on its heavy atoms can change the masses markedly.", "Coordinates of k are in the reciprocal axes of the conventional cell.", "The remaining notes are on the crystal's structure and ground state.", "The gap in r²SCAN is typically 20 to 30% too narrow, by our tests."], "values": {"electron_mass_mₑ": 1.0, "electron_masses_by_direction_mₑ": {"along b": 0.63, "along c": 0.85, "along a": 5.9}, "electron_density_of_states_mass_mₑ": 2.3, "effective_density_of_conduction_states_at_300_K_per_cm3": 8.6e+19, "conduction_bottom_at": "zone-boundary point k = (0, 0, 1)", "distance_to_the_next_conduction_band_eV": 0.12, "hole_mass_mₑ": 2.8, "hole_masses_by_direction_mₑ": {"along b": 2.2, "along c": 3.2, "along a": 3.3}, "hole_density_of_states_mass_mₑ": 2.9, "effective_density_of_valence_states_at_300_K_per_cm3": 1.2e+20, "valence_top_at": "Γ", "distance_to_the_next_valence_band_eV": 0.0}, "structure": {"cell": {"a": 8.463, "b": 10.869, "c": 15.601}, "sites": [["K", "4a", 0, 0, 0.25], ["K", "4d", 0.5, 0, 0], ["Au", "8g", 0, 0.3633, 0.25], ["S", "8j", 0.0669, 0.161, 0], ["S", "16k", 0.2006, 0.3608, 0.1493], ["S", "16k", 0.2086, 0.1795, 0.1072]], "relaxed_in": "r²SCAN", "starting_structure": "a measured one from the Crystallography Open Database"}, "ground_state": {"method": "r²SCAN", "program": "dft", "energy_above_hull_meV_per_atom": 0, "magnetic_order": "none"}, "run_times": {"this_property": ["r²SCAN single point with band energies, 6 runs (28 atoms, 16 k-points): from 13 s (bands at 17 k-points) to 96 s (bands at 320 k-points) on 16 vCPUs (AMD EPYC), summing to 5.0 min.", "BoltzTraP2, band interpolation and Boltzmann transport (28 atoms, 9 bands, 504 irreducible k-points): 9 s on 4 vCPUs (AMD EPYC).", "Together these used 81 vCPU-minutes."]}}